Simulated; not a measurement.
{"material": "amorphous Y₀.₉La₀.₁O₁.₅ on 4H-SiC", "family": "amorphous insulators on GaN and silicon carbide", "design": {"channel": "4H-SiC", "host": "Y", "guest": "La", "share": 0.1, "nitrogen": 0}, "what": "one periodic stack of partly crystallised Y₀.₉La₀.₁O₁.₅ and 4H-SiC(0001), with two interfaces", "formula": "La4Y32C120H24O66Si120", "method": "Quenched from the melt with the learned potential PET-MAD, and partly relaxed in r²SCAN with the channel's inner planes held. The barriers use this stack's line-up, HSE06 edges for the channel, and dielectric-dependent PBE0 edges for the vibrating glass. The channel is two mirrored halves, whose backs are capped with hydrogen and face each other across a gap.", "check_against_measurements": {"summary": "Barriers for holes were compared with 18 photoemission values from three groups, mostly of simple oxides on GaN. A change of insulator within one group's values was 0.63 eV off, against 1.03 eV for predicting no change, but among the metal oxides alone it was hardly better than predicting no change. Barriers for electrons failed the same check (1.6 eV off, no better than no change), and oxynitrides, the interface's own dipole and the other properties are unchecked.", "properties": {"barrier for holes": {"bar": "missed, with an error in a change of 0.63 eV, where 0.5 was allowed and predicting no change gives 1.03", "least_change_taken_as_resolved": "0.65 eV"}}, "failed": {"barrier for electrons": "an error in a change of 1.63 eV, against a bar of 0.50 and 1.60 for predicting no change"}}, "known_limit": "Against 12 measured cases on GaN and SiC, ten of this method's conduction edges were within about 0.8 eV, as often high as low. MgO's was about 3 eV too low, and that of an oxide of Al and Ti 1.5 eV too high. So a change in the barrier for electrons between insulators was no better than predicting none.", "caveats": ["By our own rule, a cell is partly crystallised if its cations' strongest Bragg peak is over half a perfect crystal's. Glassy ones have 0.15 to 0.4 of it, and some lie between.", "The hybrid's gaps of these glasses can miss those of real films by about 2 eV either way. Silica's is 9.9 eV against a measured 8.9 (Afanas'ev and Stesmans, 2000), and MgO's barriers on GaN are 2.3 eV for holes and 0.1 for electrons, against a measured 1.2 and 2.8 (Supardan and colleagues, 2019)."], "caution": "Some of these results are doubtful; see the notes after them.", "quench_ps": 13.8, "partly_crystallised": true, "strongest_bragg_peak_of_the_cations": 0.609, "barriers_ev": {"electrons": -0.069, "holes": 2.493}, "r2scan_gap_at_one_k_point_ev": 1.524, "largest_force_left_ev_angstrom": 0.293, "structure_from_learned_potential": {"lattice_angstrom": [[9.228, 5.328, 0.0], [-9.228, 5.328, 0.0], [0.0, 0.0, 45.304]], "sites_fractional": [["Si", 0.9972, 0.5029, 0.6047], ["Si", 0.1611, 0.8331, 0.6058], ["Si", 0.0048, 0.0057, 0.6068], ["Si", 0.1707, 0.3383, 0.6049], ["Si", 0.329, 0.6724, 0.6031], ["Si", 0.338, 0.1694, 0.6062], ["Si", 0.4997, 0.5019, 0.6021], ["Si", 0.6631, 0.8328, 0.6051], ["Si", 0.4981, 0.0002, 0.6062], ["Si", 0.6672, 0.3352, 0.6054], ["Si", 0.8275, 0.667, 0.6054], ["Si", 0.8325, 0.1675, 0.6076], ["C", 0.1618, 0.6685, 0.5903], ["C", 0.3315, 0.9992, 0.5921], ["C", 0.17, 0.1701, 0.5918], ["C", 0.3327, 0.5049, 0.5902], ["C", 0.4996, 0.8366, 0.5908], ["C", 0.5014, 0.3342, 0.5906], ["C", 0.6658, 0.6697, 0.59], ["C", 0.834, 0.0018, 0.5929], ["C", 0.6664, 0.1671, 0.5924], ["C", 0.8311, 0.5017, 0.5911], ["C", 0.9968, 0.8354, 0.5921], ["C", 0.999, 0.3342, 0.5924], ["Si", 0.1655, 0.6671, 0.549], ["Si", 0.3329, 0.9997, 0.55], ["Si", 0.1672, 0.1669, 0.5498], ["Si", 0.3329, 0.5007, 0.5489], ["Si", 0.5002, 0.8343, 0.5492], ["Si", 0.5002, 0.3329, 0.5492], ["Si", 0.667, 0.6676, 0.5489], ["Si", 0.8337, 0.0006, 0.5503], ["Si", 0.6667, 0.1665, 0.55], ["Si", 0.8327, 0.5002, 0.5494], ["Si", 0.9994, 0.8339, 0.5499], ["Si", 0.9993, 0.3329, 0.55], ["C", 0.1667, 0.5, 0.5355], ["C", 0.3333, 0.8333, 0.5355], ["C", 0.1667, 1.0, 0.5355], ["C", 0.3333, 0.3333, 0.5355], ["C", 0.5, 0.6667, 0.5355], ["C", 0.5, 0.1667, 0.5355], ["C", 0.6667, 0.5, 0.5355], ["C", 0.8333, 0.8333, 0.5355], ["C", 0.6667, 1.0, 0.5355], ["C", 0.8333, 0.3333, 0.5355], ["C", 0.0, 0.6667, 0.5355], ["C", 0.0, 0.1667, 0.5355], ["Si", 0.1667, 0.5, 0.4937], ["Si", 0.3333, 0.8333, 0.4937], ["Si", 0.1667, 1.0, 0.4937], ["Si", 0.3333, 0.3333, 0.4937], ["Si", 0.5, 0.6667, 0.4937], ["Si", 0.5, 0.1667, 0.4937], ["Si", 0.6667, 0.5, 0.4937], ["Si", 0.8333, 0.8333, 0.4937], ["Si", 0.6667, 1.0, 0.4937], ["Si", 0.8333, 0.3333, 0.4937], ["Si", 0.0, 0.6667, 0.4937], ["Si", 0.0, 0.1667, 0.4937], ["C", 0.1667, 0.6667, 0.4798], ["C", 0.3333, 0.0, 0.4798], ["C", 0.1667, 0.1667, 0.4798], ["C", 0.3333, 0.5, 0.4798], ["C", 0.5, 0.8333, 0.4798], ["C", 0.5, 0.3333, 0.4798], ["C", 0.6667, 0.6667, 0.4798], ["C", 0.8333, 0.0, 0.4798], ["C", 0.6667, 0.1667, 0.4798], ["C", 0.8333, 0.5, 0.4798], ["C", 0.0, 0.8333, 0.4798], ["C", 0.0, 0.3333, 0.4798], ["Si", 0.1667, 0.6667, 0.4382], ["Si", 0.3333, 0.0, 0.4382], ["Si", 0.1667, 0.1667, 0.4382], ["Si", 0.3333, 0.5, 0.4382], ["Si", 0.5, 0.8333, 0.4382], ["Si", 0.5, 0.3333, 0.4382], ["Si", 0.6667, 0.6667, 0.4382], ["Si", 0.8333, 0.0, 0.4382], ["Si", 0.6667, 0.1667, 0.4382], ["Si", 0.8333, 0.5, 0.4382], ["Si", 0.0, 0.8333, 0.4382], ["Si", 0.0, 0.3333, 0.4382], ["C", 1.0, 0.5, 0.4244], ["C", 0.1667, 0.8333, 0.4244], ["C", 0.0, 0.0, 0.4244], ["C", 0.1667, 0.3333, 0.4244], ["C", 0.3333, 0.6667, 0.4244], ["C", 0.3333, 0.1667, 0.4244], ["C", 0.5, 0.5, 0.4244], ["C", 0.6667, 0.8333, 0.4244], ["C", 0.5, 1.0, 0.4244], ["C", 0.6667, 0.3333, 0.4244], ["C", 0.8333, 0.6667, 0.4244], ["C", 0.8333, 0.1667, 0.4244], ["Si", 1.0, 0.5, 0.3826], ["Si", 0.1667, 0.8333, 0.3826], ["Si", 0.0, 0.0, 0.3826], ["Si", 0.1667, 0.3333, 0.3826], ["Si", 0.3333, 0.6667, 0.3826], ["Si", 0.3333, 0.1667, 0.3826], ["Si", 0.5, 0.5, 0.3826], ["Si", 0.6667, 0.8333, 0.3826], ["Si", 0.5, 1.0, 0.3826], ["Si", 0.6667, 0.3333, 0.3826], ["Si", 0.8333, 0.6667, 0.3826], ["Si", 0.8333, 0.1667, 0.3826], ["C", 0.1667, 0.6667, 0.3687], ["C", 0.3333, 0.0, 0.3687], ["C", 0.1667, 0.1667, 0.3687], ["C", 0.3333, 0.5, 0.3687], ["C", 0.5, 0.8333, 0.3687], ["C", 0.5, 0.3333, 0.3687], ["C", 0.6667, 0.6667, 0.3687], ["C", 0.8333, 0.0, 0.3687], ["C", 0.6667, 0.1667, 0.3687], ["C", 0.8333, 0.5, 0.3687], ["C", 0.0, 0.8333, 0.3687], ["C", 0.0, 0.3333, 0.3687], ["H", 0.1667, 0.6667, 0.345], ["H", 0.3333, 0.0, 0.345], ["H", 0.1667, 0.1667, 0.345], ["H", 0.3333, 0.5, 0.345], ["H", 0.5, 0.8333, 0.345], ["H", 0.5, 0.3333, 0.345], ["H", 0.6667, 0.6667, 0.345], ["H", 0.8333, 0.0, 0.345], ["H", 0.6667, 0.1667, 0.345], ["H", 0.8333, 0.5, 0.345], ["H", 0.0, 0.8333, 0.345], ["H", 0.0, 0.3333, 0.345], ["Si", 0.0002, 0.5005, 0.9978], ["Si", 0.172, 0.8369, 0.9982], ["Si", 0.0037, 0.0049, 0.9984], ["Si", 0.1673, 0.3343, 0.004], ["Si", 0.332, 0.6655, 0.9986], ["Si", 0.3383, 0.1696, 0.0001], ["Si", 0.495, 0.4972, 0.0006], ["Si", 0.6647, 0.8313, 0.9994], ["Si", 0.5041, 0.0056, 0.9997], ["Si", 0.6662, 0.3386, 0.9995], ["Si", 0.8352, 0.67, 0.9991], ["Si", 0.8319, 0.1647, 0.9994], ["C", 0.1659, 0.667, 0.0128], ["C", 0.3352, 0.0012, 0.0139], ["C", 0.1688, 0.168, 0.0142], ["C", 0.3321, 0.502, 0.0149], ["C", 0.4989, 0.8338, 0.0133], ["C", 0.5008, 0.335, 0.0149], ["C", 0.6661, 0.6655, 0.0137], ["C", 0.8342, 0.9996, 0.0133], ["C", 0.6694, 0.1715, 0.0138], ["C", 0.8361, 0.5033, 0.0132], ["C", 0.0035, 0.837, 0.0125], ["C", 0.9983, 0.3336, 0.0135], ["Si", 0.1664, 0.667, 0.0547], ["Si", 0.3336, 0.9997, 0.0552], ["Si", 0.1669, 0.1666, 0.0558], ["Si", 0.3332, 0.5006, 0.0562], ["Si", 0.4995, 0.8333, 0.055], ["Si", 0.5005, 0.3335, 0.0557], ["Si", 0.6669, 0.6665, 0.0552], ["Si", 0.8333, 0.9996, 0.055], ["Si", 0.667, 0.1675, 0.0553], ["Si", 0.8341, 0.5008, 0.055], ["Si", 0.0007, 0.8339, 0.0547], ["Si", 0.9995, 0.3336, 0.0556], ["C", 0.1667, 0.5, 0.0694], ["C", 0.3333, 0.8333, 0.0694], ["C", 0.1667, 1.0, 0.0694], ["C", 0.3333, 0.3333, 0.0694], ["C", 0.5, 0.6667, 0.0694], ["C", 0.5, 0.1667, 0.0694], ["C", 0.6667, 0.5, 0.0694], ["C", 0.8333, 0.8333, 0.0694], ["C", 0.6667, 1.0, 0.0694], ["C", 0.8333, 0.3333, 0.0694], ["C", 0.0, 0.6667, 0.0694], ["C", 0.0, 0.1667, 0.0694], ["Si", 0.1667, 0.5, 0.1112], ["Si", 0.3333, 0.8333, 0.1112], ["Si", 0.1667, 1.0, 0.1112], ["Si", 0.3333, 0.3333, 0.1112], ["Si", 0.5, 0.6667, 0.1112], ["Si", 0.5, 0.1667, 0.1112], ["Si", 0.6667, 0.5, 0.1112], ["Si", 0.8333, 0.8333, 0.1112], ["Si", 0.6667, 1.0, 0.1112], ["Si", 0.8333, 0.3333, 0.1112], ["Si", 0.0, 0.6667, 0.1112], ["Si", 0.0, 0.1667, 0.1112], ["C", 0.1667, 0.6667, 0.1251], ["C", 0.3333, 0.0, 0.1251], ["C", 0.1667, 0.1667, 0.1251], ["C", 0.3333, 0.5, 0.1251], ["C", 0.5, 0.8333, 0.1251], ["C", 0.5, 0.3333, 0.1251], ["C", 0.6667, 0.6667, 0.1251], ["C", 0.8333, 0.0, 0.1251], ["C", 0.6667, 0.1667, 0.1251], ["C", 0.8333, 0.5, 0.1251], ["C", 0.0, 0.8333, 0.1251], ["C", 0.0, 0.3333, 0.1251], ["Si", 0.1667, 0.6667, 0.1667], ["Si", 0.3333, 0.0, 0.1667], ["Si", 0.1667, 0.1667, 0.1667], ["Si", 0.3333, 0.5, 0.1667], ["Si", 0.5, 0.8333, 0.1667], ["Si", 0.5, 0.3333, 0.1667], ["Si", 0.6667, 0.6667, 0.1667], ["Si", 0.8333, 0.0, 0.1667], ["Si", 0.6667, 0.1667, 0.1667], ["Si", 0.8333, 0.5, 0.1667], ["Si", 0.0, 0.8333, 0.1667], ["Si", 0.0, 0.3333, 0.1667], ["C", 1.0, 0.5, 0.1805], ["C", 0.1667, 0.8333, 0.1805], ["C", 0.0, 0.0, 0.1805], ["C", 0.1667, 0.3333, 0.1805], ["C", 0.3333, 0.6667, 0.1805], ["C", 0.3333, 0.1667, 0.1805], ["C", 0.5, 0.5, 0.1805], ["C", 0.6667, 0.8333, 0.1805], ["C", 0.5, 1.0, 0.1805], ["C", 0.6667, 0.3333, 0.1805], ["C", 0.8333, 0.6667, 0.1805], ["C", 0.8333, 0.1667, 0.1805], ["Si", 1.0, 0.5, 0.2223], ["Si", 0.1667, 0.8333, 0.2223], ["Si", 0.0, 0.0, 0.2223], ["Si", 0.1667, 0.3333, 0.2223], ["Si", 0.3333, 0.6667, 0.2223], ["Si", 0.3333, 0.1667, 0.2223], ["Si", 0.5, 0.5, 0.2223], ["Si", 0.6667, 0.8333, 0.2223], ["Si", 0.5, 1.0, 0.2223], ["Si", 0.6667, 0.3333, 0.2223], ["Si", 0.8333, 0.6667, 0.2223], ["Si", 0.8333, 0.1667, 0.2223], ["C", 0.1667, 0.6667, 0.2362], ["C", 0.3333, 0.0, 0.2362], ["C", 0.1667, 0.1667, 0.2362], ["C", 0.3333, 0.5, 0.2362], ["C", 0.5, 0.8333, 0.2362], ["C", 0.5, 0.3333, 0.2362], ["C", 0.6667, 0.6667, 0.2362], ["C", 0.8333, 0.0, 0.2362], ["C", 0.6667, 0.1667, 0.2362], ["C", 0.8333, 0.5, 0.2362], ["C", 0.0, 0.8333, 0.2362], ["C", 0.0, 0.3333, 0.2362], ["H", 0.1667, 0.6667, 0.2598], ["H", 0.3333, 0.0, 0.2598], ["H", 0.1667, 0.1667, 0.2598], ["H", 0.3333, 0.5, 0.2598], ["H", 0.5, 0.8333, 0.2598], ["H", 0.5, 0.3333, 0.2598], ["H", 0.6667, 0.6667, 0.2598], ["H", 0.8333, 0.0, 0.2598], ["H", 0.6667, 0.1667, 0.2598], ["H", 0.8333, 0.5, 0.2598], ["H", 0.0, 0.8333, 0.2598], ["H", 0.0, 0.3333, 0.2598], ["Y", 0.3923, 0.8475, 0.9333], ["O", 0.4735, 0.488, 0.9655], ["O", 0.5213, 0.2556, 0.7754], ["O", 0.6503, 0.8237, 0.6415], ["Y", 0.0692, 0.4096, 0.673], ["O", 0.3395, 0.1709, 0.965], ["O", 0.6633, 0.8252, 0.9639], ["Y", 0.219, 0.204, 0.6736], ["O", 0.4612, 0.9953, 0.7067], ["O", 0.4576, 0.0517, 0.8219], ["Y", 0.6068, 0.7619, 0.8627], ["O", 0.4953, 0.9967, 0.6429], ["O", 0.609, 0.0245, 0.9058], ["Y", 0.5632, 0.5251, 0.803], ["Y", 0.3214, 0.1325, 0.8044], ["O", 0.1897, 0.6189, 0.9091], ["O", 0.608, 0.7557, 0.8115], ["Y", 0.183, 0.627, 0.8614], ["O", 0.2957, 0.9446, 0.9038], ["O", 0.2483, 0.9823, 0.7681], ["O", 0.7514, 0.0884, 0.7069], ["Y", 0.9063, 0.2087, 0.8614], ["O", 0.0083, 0.6865, 0.858], ["O", 0.3773, 0.7283, 0.7541], ["O", 0.0005, 0.4908, 0.9616], ["O", 0.262, 0.61, 0.6954], ["O", 0.6705, 0.335, 0.642], ["O", 0.4017, 0.4267, 0.693], ["O", 0.7287, 0.2467, 0.8511], ["O", 0.1607, 0.6157, 0.8093], ["Y", 0.3094, 0.8412, 0.6735], ["O", 0.1408, 0.4008, 0.8535], ["O", 0.0342, 0.2144, 0.6952], ["O", 0.49, 0.2652, 0.8797], ["O", 0.1479, 0.823, 0.6421], ["La", 0.8301, 0.9646, 0.6759], ["O", 0.6035, 0.3032, 0.706], ["O", 0.7859, 0.6171, 0.7016], ["O", 0.8119, 0.6569, 0.6414], ["Y", 0.0559, 0.9018, 0.7414], ["Y", 0.6999, 0.4349, 0.8642], ["Y", 0.8249, 0.9595, 0.7987], ["Y", 0.9683, 0.6573, 0.8067], ["O", 0.0183, 0.0199, 0.6433], ["Y", 0.3229, 0.3289, 0.8659], ["O", 0.9589, 0.8565, 0.8101], ["O", 0.3237, 0.6536, 0.9629], ["O", 0.9535, 0.4672, 0.706], ["La", 0.4215, 0.8294, 0.8023], ["O", 0.2112, 0.1041, 0.8486], ["O", 0.2119, 0.0877, 0.7136], ["O", 0.5019, 0.5055, 0.6377], ["Y", 0.7541, 0.4744, 0.74], ["O", 0.3296, 0.3566, 0.8096], ["O", 0.549, 0.5306, 0.8546], ["O", 0.0171, 0.0207, 0.9626], ["O", 0.1858, 0.3513, 0.6409], ["Y", 0.578, 0.9134, 0.7332], ["O", 0.8338, 0.1636, 0.9635], ["Y", 0.1415, 0.3931, 0.8026], ["O", 0.664, 0.3517, 0.9639], ["Y", 0.1372, 0.4189, 0.9326], ["Y", 0.642, 0.5515, 0.9357], ["O", 0.2271, 0.2871, 0.91], ["O", 0.9141, 0.0035, 0.7527], ["O", 0.6607, 0.7264, 0.9064], ["Y", 0.015, 0.908, 0.859], ["Y", 0.4033, 0.5431, 0.7333], ["O", 0.5798, 0.7542, 0.7049], ["Y", 0.2097, 0.078, 0.9283], ["O", 0.4144, 0.7923, 0.8563], ["La", 0.8184, 0.9591, 0.9284], ["Y", 0.4754, 0.0552, 0.8715], ["Y", 0.7304, 0.2409, 0.9323], ["Y", 0.4138, 0.1403, 0.7331], ["O", 0.3522, 0.1754, 0.6419], ["O", 0.515, 0.0177, 0.964], ["O", 0.8367, 0.6733, 0.9628], ["Y", 0.6934, 0.2273, 0.7992], ["O", 0.9992, 0.9026, 0.9072], ["O", 0.183, 0.84, 0.9618], ["O", 0.8277, 0.1646, 0.6445], ["O", 0.7789, 0.4805, 0.9091], ["O", 0.9281, 0.2001, 0.8093], ["La", 0.0101, 0.6865, 0.9248], ["Y", 0.9376, 0.2227, 0.7384], ["O", 0.5799, 0.5399, 0.7558], ["O", 0.7451, 0.4832, 0.8138], ["Y", 0.4533, 0.6368, 0.6662], ["O", 0.994, 0.5091, 0.6409], ["O", 0.131, 0.788, 0.7066], ["Y", 0.6459, 0.1637, 0.6744], ["O", 0.8331, 0.9675, 0.8563], ["O", 0.8392, 0.3405, 0.7625], ["O", 0.9699, 0.6673, 0.7585], ["Y", 0.9644, 0.6532, 0.6736], ["O", 0.6455, 0.0089, 0.7788], ["Y", 0.6148, 0.4617, 0.6725], ["O", 0.3215, 0.6871, 0.6389], ["O", 0.1616, 0.4175, 0.753], ["O", 0.9312, 0.2762, 0.9078], ["Y", 0.1332, 0.6157, 0.7367]]}, "structure_after_r2scan": {"lattice_angstrom": [[9.228, 5.328, 0.0], [-9.228, 5.328, 0.0], [0.0, 0.0, 45.304]], "sites_fractional": [["Si", 0.9994, 0.4994, 0.6041], ["Si", 0.1584, 0.8307, 0.6046], ["Si", 0.0013, 0.002, 0.6061], ["Si", 0.1724, 0.3371, 0.6051], ["Si", 0.3298, 0.6761, 0.6039], ["Si", 0.3366, 0.1646, 0.6056], ["Si", 0.5018, 0.4995, 0.6028], ["Si", 0.6612, 0.8298, 0.6051], ["Si", 0.5003, 0.0014, 0.6054], ["Si", 0.6681, 0.3339, 0.6061], ["Si", 0.8289, 0.6667, 0.6056], ["Si", 0.8332, 0.1666, 0.6068], ["C", 0.1622, 0.6672, 0.5901], ["C", 0.331, 0.9963, 0.5915], ["C", 0.1692, 0.1681, 0.5919], ["C", 0.3349, 0.5063, 0.5915], ["C", 0.4999, 0.8364, 0.5907], ["C", 0.5012, 0.3317, 0.5909], ["C", 0.6659, 0.6674, 0.5903], ["C", 0.8319, 0.9995, 0.5927], ["C", 0.6677, 0.1677, 0.5921], ["C", 0.8324, 0.5007, 0.5916], ["C", 0.9957, 0.8341, 0.5913], ["C", 0.001, 0.332, 0.5919], ["Si", 0.1658, 0.6669, 0.5489], ["Si", 0.3328, 0.9991, 0.5497], ["Si", 0.167, 0.1667, 0.5499], ["Si", 0.3334, 0.5014, 0.5494], ["Si", 0.5001, 0.8341, 0.5492], ["Si", 0.5005, 0.3326, 0.5494], ["Si", 0.6671, 0.6672, 0.5491], ["Si", 0.833, 0.9999, 0.5501], ["Si", 0.6669, 0.1668, 0.5499], ["Si", 0.8328, 0.5001, 0.5497], ["Si", 0.9989, 0.8334, 0.5496], ["Si", 0.9999, 0.3324, 0.5497], ["C", 0.1667, 0.5, 0.5355], ["C", 0.3333, 0.8333, 0.5355], ["C", 0.1667, 1.0, 0.5355], ["C", 0.3333, 0.3333, 0.5355], ["C", 0.5, 0.6667, 0.5355], ["C", 0.5, 0.1667, 0.5355], ["C", 0.6667, 0.5, 0.5355], ["C", 0.8333, 0.8333, 0.5355], ["C", 0.6667, 1.0, 0.5355], ["C", 0.8333, 0.3333, 0.5355], ["C", 0.0, 0.6667, 0.5355], ["C", 0.0, 0.1667, 0.5355], ["Si", 0.1667, 0.5, 0.4937], ["Si", 0.3333, 0.8333, 0.4937], ["Si", 0.1667, 1.0, 0.4937], ["Si", 0.3333, 0.3333, 0.4937], ["Si", 0.5, 0.6667, 0.4937], ["Si", 0.5, 0.1667, 0.4937], ["Si", 0.6667, 0.5, 0.4937], ["Si", 0.8333, 0.8333, 0.4937], ["Si", 0.6667, 1.0, 0.4937], ["Si", 0.8333, 0.3333, 0.4937], ["Si", 0.0, 0.6667, 0.4937], ["Si", 0.0, 0.1667, 0.4937], ["C", 0.1667, 0.6667, 0.4798], ["C", 0.3333, 0.0, 0.4798], ["C", 0.1667, 0.1667, 0.4798], ["C", 0.3333, 0.5, 0.4798], ["C", 0.5, 0.8333, 0.4798], ["C", 0.5, 0.3333, 0.4798], ["C", 0.6667, 0.6667, 0.4798], ["C", 0.8333, 0.0, 0.4798], ["C", 0.6667, 0.1667, 0.4798], ["C", 0.8333, 0.5, 0.4798], ["C", 0.0, 0.8333, 0.4798], ["C", 0.0, 0.3333, 0.4798], ["Si", 0.1667, 0.6667, 0.4382], ["Si", 0.3333, 0.0, 0.4382], ["Si", 0.1667, 0.1667, 0.4382], ["Si", 0.3333, 0.5, 0.4382], ["Si", 0.5, 0.8333, 0.4382], ["Si", 0.5, 0.3333, 0.4382], ["Si", 0.6667, 0.6667, 0.4382], ["Si", 0.8333, 0.0, 0.4382], ["Si", 0.6667, 0.1667, 0.4382], ["Si", 0.8333, 0.5, 0.4382], ["Si", 0.0, 0.8333, 0.4382], ["Si", 0.0, 0.3333, 0.4382], ["C", 1.0, 0.5, 0.4244], ["C", 0.1667, 0.8333, 0.4244], ["C", 0.0, 0.0, 0.4244], ["C", 0.1667, 0.3333, 0.4244], ["C", 0.3333, 0.6667, 0.4244], ["C", 0.3333, 0.1667, 0.4244], ["C", 0.5, 0.5, 0.4244], ["C", 0.6667, 0.8333, 0.4244], ["C", 0.5, 1.0, 0.4244], ["C", 0.6667, 0.3333, 0.4244], ["C", 0.8333, 0.6667, 0.4244], ["C", 0.8333, 0.1667, 0.4244], ["Si", 1.0, 0.5, 0.3826], ["Si", 0.1667, 0.8333, 0.3826], ["Si", 0.0, 0.0, 0.3826], ["Si", 0.1667, 0.3333, 0.3826], ["Si", 0.3333, 0.6667, 0.3826], ["Si", 0.3333, 0.1667, 0.3826], ["Si", 0.5, 0.5, 0.3826], ["Si", 0.6667, 0.8333, 0.3826], ["Si", 0.5, 1.0, 0.3826], ["Si", 0.6667, 0.3333, 0.3826], ["Si", 0.8333, 0.6667, 0.3826], ["Si", 0.8333, 0.1667, 0.3826], ["C", 0.1667, 0.6667, 0.3687], ["C", 0.3333, 0.0, 0.3687], ["C", 0.1667, 0.1667, 0.3687], ["C", 0.3333, 0.5, 0.3687], ["C", 0.5, 0.8333, 0.3687], ["C", 0.5, 0.3333, 0.3687], ["C", 0.6667, 0.6667, 0.3687], ["C", 0.8333, 0.0, 0.3687], ["C", 0.6667, 0.1667, 0.3687], ["C", 0.8333, 0.5, 0.3687], ["C", 0.0, 0.8333, 0.3687], ["C", 0.0, 0.3333, 0.3687], ["H", 0.1667, 0.6667, 0.345], ["H", 0.3333, 0.0, 0.345], ["H", 0.1667, 0.1667, 0.345], ["H", 0.3333, 0.5, 0.345], ["H", 0.5, 0.8333, 0.345], ["H", 0.5, 0.3333, 0.345], ["H", 0.6667, 0.6667, 0.345], ["H", 0.8333, 0.0, 0.345], ["H", 0.6667, 0.1667, 0.345], ["H", 0.8333, 0.5, 0.345], ["H", 0.0, 0.8333, 0.345], ["H", 0.0, 0.3333, 0.345], ["Si", 0.0008, 0.4982, 0.9987], ["Si", 0.168, 0.8342, 0.9989], ["Si", 0.0014, 0.0003, 0.9983], ["Si", 0.1686, 0.333, 0.0093], ["Si", 0.3291, 0.6643, 0.9996], ["Si", 0.3389, 0.1691, 0.9996], ["Si", 0.4983, 0.4975, 0.9997], ["Si", 0.6618, 0.8314, 0.9986], ["Si", 0.5029, 0.0037, 0.9991], ["Si", 0.6666, 0.3337, 0.9994], ["Si", 0.8335, 0.6665, 0.9983], ["Si", 0.8352, 0.1641, 0.9993], ["C", 0.1645, 0.6658, 0.0134], ["C", 0.3348, 0.0004, 0.0134], ["C", 0.1679, 0.1652, 0.0139], ["C", 0.3343, 0.5011, 0.0147], ["C", 0.4976, 0.833, 0.0132], ["C", 0.5017, 0.334, 0.0143], ["C", 0.6663, 0.6666, 0.0128], ["C", 0.8332, 0.9976, 0.0127], ["C", 0.6702, 0.1681, 0.0133], ["C", 0.8349, 0.5004, 0.0129], ["C", 0.0004, 0.8339, 0.0126], ["C", 0.9999, 0.332, 0.0141], ["Si", 0.1659, 0.6671, 0.055], ["Si", 0.3341, 0.9998, 0.055], ["Si", 0.1667, 0.1654, 0.0563], ["Si", 0.3343, 0.501, 0.0566], ["Si", 0.4993, 0.8337, 0.0549], ["Si", 0.501, 0.3334, 0.0554], ["Si", 0.6672, 0.6667, 0.0548], ["Si", 0.8326, 0.9985, 0.0548], ["Si", 0.6669, 0.1664, 0.0551], ["Si", 0.8338, 0.5007, 0.0548], ["Si", 0.9993, 0.8329, 0.0547], ["Si", 0.9992, 0.3332, 0.0565], ["C", 0.1667, 0.5, 0.0694], ["C", 0.3333, 0.8333, 0.0694], ["C", 0.1667, 1.0, 0.0694], ["C", 0.3333, 0.3333, 0.0694], ["C", 0.5, 0.6667, 0.0694], ["C", 0.5, 0.1667, 0.0694], ["C", 0.6667, 0.5, 0.0694], ["C", 0.8333, 0.8333, 0.0694], ["C", 0.6667, 1.0, 0.0694], ["C", 0.8333, 0.3333, 0.0694], ["C", 0.0, 0.6667, 0.0694], ["C", 0.0, 0.1667, 0.0694], ["Si", 0.1667, 0.5, 0.1112], ["Si", 0.3333, 0.8333, 0.1112], ["Si", 0.1667, 1.0, 0.1112], ["Si", 0.3333, 0.3333, 0.1112], ["Si", 0.5, 0.6667, 0.1112], ["Si", 0.5, 0.1667, 0.1112], ["Si", 0.6667, 0.5, 0.1112], ["Si", 0.8333, 0.8333, 0.1112], ["Si", 0.6667, 1.0, 0.1112], ["Si", 0.8333, 0.3333, 0.1112], ["Si", 0.0, 0.6667, 0.1112], ["Si", 0.0, 0.1667, 0.1112], ["C", 0.1667, 0.6667, 0.1251], ["C", 0.3333, 0.0, 0.1251], ["C", 0.1667, 0.1667, 0.1251], ["C", 0.3333, 0.5, 0.1251], ["C", 0.5, 0.8333, 0.1251], ["C", 0.5, 0.3333, 0.1251], ["C", 0.6667, 0.6667, 0.1251], ["C", 0.8333, 0.0, 0.1251], ["C", 0.6667, 0.1667, 0.1251], ["C", 0.8333, 0.5, 0.1251], ["C", 0.0, 0.8333, 0.1251], ["C", 0.0, 0.3333, 0.1251], ["Si", 0.1667, 0.6667, 0.1667], ["Si", 0.3333, 0.0, 0.1667], ["Si", 0.1667, 0.1667, 0.1667], ["Si", 0.3333, 0.5, 0.1667], ["Si", 0.5, 0.8333, 0.1667], ["Si", 0.5, 0.3333, 0.1667], ["Si", 0.6667, 0.6667, 0.1667], ["Si", 0.8333, 0.0, 0.1667], ["Si", 0.6667, 0.1667, 0.1667], ["Si", 0.8333, 0.5, 0.1667], ["Si", 0.0, 0.8333, 0.1667], ["Si", 0.0, 0.3333, 0.1667], ["C", 1.0, 0.5, 0.1805], ["C", 0.1667, 0.8333, 0.1805], ["C", 0.0, 0.0, 0.1805], ["C", 0.1667, 0.3333, 0.1805], ["C", 0.3333, 0.6667, 0.1805], ["C", 0.3333, 0.1667, 0.1805], ["C", 0.5, 0.5, 0.1805], ["C", 0.6667, 0.8333, 0.1805], ["C", 0.5, 1.0, 0.1805], ["C", 0.6667, 0.3333, 0.1805], ["C", 0.8333, 0.6667, 0.1805], ["C", 0.8333, 0.1667, 0.1805], ["Si", 1.0, 0.5, 0.2223], ["Si", 0.1667, 0.8333, 0.2223], ["Si", 0.0, 0.0, 0.2223], ["Si", 0.1667, 0.3333, 0.2223], ["Si", 0.3333, 0.6667, 0.2223], ["Si", 0.3333, 0.1667, 0.2223], ["Si", 0.5, 0.5, 0.2223], ["Si", 0.6667, 0.8333, 0.2223], ["Si", 0.5, 1.0, 0.2223], ["Si", 0.6667, 0.3333, 0.2223], ["Si", 0.8333, 0.6667, 0.2223], ["Si", 0.8333, 0.1667, 0.2223], ["C", 0.1667, 0.6667, 0.2362], ["C", 0.3333, 0.0, 0.2362], ["C", 0.1667, 0.1667, 0.2362], ["C", 0.3333, 0.5, 0.2362], ["C", 0.5, 0.8333, 0.2362], ["C", 0.5, 0.3333, 0.2362], ["C", 0.6667, 0.6667, 0.2362], ["C", 0.8333, 0.0, 0.2362], ["C", 0.6667, 0.1667, 0.2362], ["C", 0.8333, 0.5, 0.2362], ["C", 0.0, 0.8333, 0.2362], ["C", 0.0, 0.3333, 0.2362], ["H", 0.1667, 0.6667, 0.2598], ["H", 0.3333, 0.0, 0.2598], ["H", 0.1667, 0.1667, 0.2598], ["H", 0.3333, 0.5, 0.2598], ["H", 0.5, 0.8333, 0.2598], ["H", 0.5, 0.3333, 0.2598], ["H", 0.6667, 0.6667, 0.2598], ["H", 0.8333, 0.0, 0.2598], ["H", 0.6667, 0.1667, 0.2598], ["H", 0.8333, 0.5, 0.2598], ["H", 0.0, 0.8333, 0.2598], ["H", 0.0, 0.3333, 0.2598], ["Y", 0.4363, 0.8275, 0.935], ["O", 0.4849, 0.4913, 0.9645], ["O", 0.51, 0.2121, 0.7796], ["O", 0.6439, 0.8145, 0.6414], ["Y", 0.0282, 0.3516, 0.6714], ["O", 0.3365, 0.1708, 0.9644], ["O", 0.6507, 0.8351, 0.9625], ["Y", 0.2079, 0.1766, 0.6724], ["O", 0.4652, 0.9869, 0.7071], ["O", 0.4414, 0.9823, 0.8213], ["Y", 0.6056, 0.6996, 0.8609], ["O", 0.5024, 0.0035, 0.6421], ["O", 0.6086, 0.9873, 0.9043], ["Y", 0.5526, 0.4496, 0.8008], ["Y", 0.3053, 0.0678, 0.8046], ["O", 0.1547, 0.5314, 0.9079], ["O", 0.6089, 0.6944, 0.8095], ["Y", 0.1784, 0.5686, 0.8617], ["O", 0.2956, 0.8805, 0.9058], ["O", 0.2492, 0.9585, 0.7633], ["O", 0.7428, 0.0384, 0.7055], ["Y", 0.8937, 0.1495, 0.8591], ["O", 0.0122, 0.642, 0.857], ["O", 0.3649, 0.6826, 0.7527], ["O", 0.004, 0.4796, 0.963], ["O", 0.2316, 0.5274, 0.6966], ["O", 0.6738, 0.3328, 0.6429], ["O", 0.3942, 0.3787, 0.6934], ["O", 0.7238, 0.1962, 0.8477], ["O", 0.1584, 0.5616, 0.8097], ["Y", 0.3097, 0.8685, 0.6708], ["O", 0.1268, 0.3387, 0.8526], ["O", 0.025, 0.1743, 0.6962], ["O", 0.4934, 0.2152, 0.8825], ["O", 0.1375, 0.817, 0.6409], ["La", 0.8153, 0.8989, 0.6761], ["O", 0.6083, 0.287, 0.7054], ["O", 0.8019, 0.6174, 0.7025], ["O", 0.8179, 0.6621, 0.642], ["Y", 0.0569, 0.8548, 0.7377], ["Y", 0.7008, 0.3834, 0.8638], ["Y", 0.8245, 0.9017, 0.7972], ["Y", 0.9736, 0.6133, 0.8065], ["O", 0.0073, 0.0083, 0.6426], ["Y", 0.3179, 0.2719, 0.8666], ["O", 0.9807, 0.8234, 0.8098], ["O", 0.3194, 0.6496, 0.9642], ["O", 0.9281, 0.431, 0.7034], ["La", 0.4236, 0.7683, 0.8022], ["O", 0.2237, 0.0451, 0.8518], ["O", 0.2124, 0.035, 0.7066], ["O", 0.5067, 0.4965, 0.6386], ["Y", 0.7669, 0.4458, 0.7379], ["O", 0.316, 0.2915, 0.8108], ["O", 0.5449, 0.4689, 0.8536], ["O", 0.0169, 0.0143, 0.9622], ["O", 0.1917, 0.3502, 0.6416], ["Y", 0.5573, 0.8726, 0.7307], ["O", 0.8538, 0.1735, 0.9632], ["Y", 0.1359, 0.3378, 0.8026], ["O", 0.6636, 0.3345, 0.9634], ["Y", 0.0943, 0.3345, 0.9314], ["Y", 0.6441, 0.5072, 0.9353], ["O", 0.2076, 0.2278, 0.909], ["O", 0.9167, 0.9521, 0.7517], ["O", 0.6623, 0.6846, 0.9058], ["Y", 0.0158, 0.8572, 0.8597], ["Y", 0.39, 0.4965, 0.7321], ["O", 0.5511, 0.7026, 0.7028], ["Y", 0.21, 0.0292, 0.931], ["O", 0.4125, 0.7235, 0.8559], ["La", 0.8235, 0.9186, 0.9265], ["Y", 0.4587, 0.0011, 0.8713], ["Y", 0.7134, 0.2023, 0.932], ["Y", 0.4117, 0.1331, 0.732], ["O", 0.3459, 0.1568, 0.6412], ["O", 0.5161, 0.0157, 0.9628], ["O", 0.8303, 0.6619, 0.9617], ["Y", 0.6849, 0.1737, 0.7974], ["O", 0.0029, 0.8625, 0.9076], ["O", 0.1697, 0.836, 0.9627], ["O", 0.8351, 0.1705, 0.6437], ["O", 0.7828, 0.4331, 0.9084], ["O", 0.9221, 0.1422, 0.8068], ["La", 0.0284, 0.6495, 0.9267], ["Y", 0.9282, 0.1636, 0.7392], ["O", 0.5632, 0.4755, 0.7534], ["O", 0.7506, 0.44, 0.8129], ["Y", 0.406, 0.5884, 0.665], ["O", 0.0025, 0.4973, 0.6401], ["O", 0.1374, 0.7429, 0.7046], ["Y", 0.657, 0.1516, 0.675], ["O", 0.8295, 0.9114, 0.8543], ["O", 0.8251, 0.288, 0.76], ["O", 0.9767, 0.6282, 0.758], ["Y", 0.9663, 0.6301, 0.6715], ["O", 0.6408, 0.9548, 0.7767], ["Y", 0.6153, 0.4544, 0.6741], ["O", 0.3233, 0.7, 0.6401], ["O", 0.1526, 0.3645, 0.7535], ["O", 0.9061, 0.1987, 0.9061], ["Y", 0.1281, 0.5656, 0.7345]]}, "definitions": "The barrier for holes is the channel's valence edge less the insulator's, and that for electrons is the insulator's conduction edge less the channel's. By our own rule, the glass's valence edge passes over one filled level for every 20 anions, which in oxides usually puts it 0.2 to 0.7 eV under the highest, and with nitrogen can put it further. Its conduction edge passes over up to as many empty levels that are spread over fewer than ten atoms.", "notes_on_the_results": {"caveats": ["Half or more of this design's stacks partly crystallised, so its mean barriers aren't those of a wholly amorphous insulator."]}, "run_times": ["r²SCAN and HSE06 on the channel's crystal (8 atoms): 8 s on 16 vCPUs (Intel Xeon).", "melt, quench and vibrations of the glass with PET-MAD, 6 runs (100 atoms): 885 to 1,551 s each on 4 vCPUs (AMD EPYC, Intel Xeon).", "r²SCAN relaxation of the glass in the DFT code, 6 runs (100 atoms): 104 to 495 s each on 16 vCPUs (AMD EPYC, Intel Xeon).", "levels of the glass in the DFT code, once with HSE06 and twice with dielectric-dependent PBE0, 6 runs (100 atoms): 211 to 516 s each on 16 vCPUs (AMD EPYC, Intel Xeon).", "melt and quench of the insulator on the channel with PET-MAD, 10 runs (270 atoms): 835 to 1,070 s each on 16 vCPUs (AMD EPYC, Intel Xeon).", "r²SCAN relaxation of the stack in the DFT code, 10 runs (366 atoms): 202 to 827 s each on 16 vCPUs (Intel Xeon)."]}